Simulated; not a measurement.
{"formula": "BaTiTeO6", "space_group": "P312", "property": "effective masses", "method": {"name": "r²SCAN without spin–orbit coupling or phonons, as the bare bands' conductivity masses, averaged over each edge's carriers at 300 K", "program": "The DFT code and BoltzTraP2 26.3.1", "known_error": "We have no test on bands as narrow as its holes', whose masses depend strongly on the functional, and whose real carriers often hop as small polarons, while in our tests the electrons' masses of 12 semiconductors were 8% off HSE06's."}, "notes": ["A carrier's mass is the harmonic mean over directions.", "The distance to the next band is the least at one k-point, among the states within 0.1 eV of the edge.", "The remaining notes are on the crystal's structure and ground state.", "The gap in r²SCAN is typically 20 to 30% too narrow, by our tests."], "structure": {"cell": {"a": 5.233, "c": 5.748}, "sites": [["Ba", "1a", 0, 0, 0], ["Ti", "1d", "1/3", "2/3", 0.5], ["Te", "1f", "2/3", "1/3", 0.5], ["O", "6l", 0.3937, 0.0057, 0.6904]], "relaxed_in": "r²SCAN", "starting_structure": "a calculated one, made by putting other elements into a structure from the Materials Project or the Crystallography Open Database and relaxing it with the learned potential PET-OMat"}, "values": {"electron_mass_mₑ": 0.96, "electron_masses_by_direction_mₑ": {"in the ab plane": 0.69, "along c": 3.8}, "electron_density_of_states_mass_mₑ": 1.1, "effective_density_of_conduction_states_at_300_K_per_cm3": 3e+19, "conduction_bottom_at": "Γ", "distance_to_the_next_conduction_band_eV": 1.19, "hole_mass_mₑ": 3.3, "hole_masses_by_direction_mₑ": {"in the ab plane": 5.0, "along c": 1.9}, "hole_density_of_states_mass_mₑ": 4.0, "effective_density_of_valence_states_at_300_K_per_cm3": 2e+20, "valence_top_at": "Γ", "distance_to_the_next_valence_band_eV": 0.18}, "ground_state": {"method": "r²SCAN", "program": "dft", "energy_above_hull_meV_per_atom": 0, "magnetic_order": "none"}, "run_times": {"this_property": ["r²SCAN single point with band energies, 2 runs (9 atoms, 81 k-points): 10 s (bands at 55 k-points) and 14 s (bands at 65 k-points) on 4 vCPUs (AMD EPYC).", "r²SCAN single point with band energies, 3 runs (9 atoms, 81 k-points): from 8 s to 14 s (both of those: bands at 320 k-points) on 16 vCPUs (AMD EPYC), summing to 32 s.", "BoltzTraP2, band interpolation and Boltzmann transport (9 atoms, 4 bands, 296 irreducible k-points): 6 s on 4 vCPUs (AMD EPYC).", "Together these used 11 vCPU-minutes."]}}